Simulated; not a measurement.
{"title": "HBr splitting its H–Br bond, from starts over YBr and O, on bare bixbyite Y₂O₃(111) (after 1 HBr)", "sort": "a cation's further halogenation", "process": "chemical etching, by neutral molecules or atoms in a vacuum, with no ions, light or solvent", "equation": "*YBr + HBr(g) → *YBr–Br + H (on 1 O)", "notation": "A star marks an atom that is bound to the rest of the solid, a dot a dangling bond, and (g) one molecule or atom in the gas. A cation is written with every halogen that touches it, shared ones included, and without its other anions, so that isn't its valence.", "surface": "bare bixbyite Y₂O₃(111). The surface had already been through *Y + *O + HBr(g) → *Y–Br + *O–H. Each earlier step gave the lowest such product that a search found, whatever its barrier.", "molecules": ["HBr, hydrogen bromide"], "series": [{"series": "A molecule parts over two of the surface's atoms (the etchant: HBr; the proton's relay: none; the earlier steps: 1 × HBr on one cation; the atoms to which its halves are drawn: a cation and O)", "what_changes": "the surface and its site", "here": "bare bixbyite Y₂O₃(111); Y and O"}, {"series": "A molecule parts over two of the surface's atoms (the etchant: HBr; the proton's relay: none; the surface: bare bixbyite Y₂O₃(111); the atoms to which its halves are drawn: Y and O; the earlier steps' gas: HBr)", "what_changes": "the number of earlier steps on that atom", "here": "1"}, {"series": "A molecule parts over two of the surface's atoms (the etchant: HX; the proton's relay: none; the surface: bare bixbyite Y₂O₃(111); the earlier steps: 1 × HX on one Y; the atoms to which its halves are drawn: Y and O)", "what_changes": "the halogen X", "here": "Br"}], "method": {"slab": "The slab was cut from the bulk crystal, with 3 trilayers, of which the lowest is held. Its back is bare and relaxed. For this record DFT relaxed all but the 40 held atoms of the slab's 122 (Y₄₈HO₇₂Br), in a periodic cell of 14.97 by 14.97 Å at 120° (1.94 nm²) that is 25 Å high. The cell's sides and the held atoms' places were set beforehand, with our DFT code, another plane-wave PAW code.", "dft": "Plane-wave PAW DFT in VASP 6.6.1, with a cutoff of 500 eV, the Γ point alone, Gaussian smearing of 0.01 eV and a dipole correction. Each gas is one molecule in a box, at the same cutoff. The PAW datasets are VASP's Br_GW, H_GW, O_GW_new and Y_sv, whose projectors are applied in real space on slabs. Structures were converged on r²SCAN+rVV10's own forces, to 0.03 eV/Å unless a doubt says otherwise, by our optimiser, in which a learned potential only chooses the next point. Each energy is then a single point from a fresh start, with its total moment held at a whole number. Where a closed shell on a slab had orbitals that polarise easily, or a narrow gap, a start with opposed moments was tried too, and a triplet if that won, if the gap was narrow or, in r²SCAN+rVV10, if one atom had filled and empty levels close together. A molecule with a small gap was tried at other total moments. Other methods began from r²SCAN+rVV10's moments, and on a slab kept an open shell's total. The lowest state is given, and that search can miss a lower one. The values in HSE06-D3(BJ), rev-vdW-DF2 and RPBE are such single points on r²SCAN+rVV10's structures, and not those methods' own minima or saddles. RPBE has no dispersion term, so can put a state that dispersion binds, as it does a large adsorbed molecule, far too high. Short launches in RPBE start each run, seed its spins, and print the charges of r²SCAN+rVV10's orbitals, which they then hold still. Their energies and forces, of which VASP can warn, aren't used. HSE06's exact exchange is on VASP's coarser grid (PRECFOCK = Fast), which by an estimate puts about 1% of such cases off by 0.02 to 0.05 eV, or over 10% of a small value.", "search": "Paths were searched with the potential PET-MAD (PET-MAD-S 1.6, learned from r²SCAN without spin), with D3(BJ) added. From 4 choices of reacting atoms it relaxed 80 poses with the bonds half made, tried to climb from 6 of them to saddles, and drove the bonds from 10 other starts, and found 10 paths, repeats included. One of the lowest paths was then tried in DFT. A lower path, or another reaction altogether, may exist. Any barrier between the gas and the path's start wasn't searched for in DFT. Beside those counts, a second search from 25 new starts, with another learned potential, offered DFT no further path.", "zero_point_terms": "They are harmonic, from the vibrations of 12 atoms at and around the reacting bonds, with all the others held. DFT's are from central differences of 0.03 Å, which soften the turning of an X–H, so that a free H₂'s or HF's reads up to about 200i cm⁻¹. "}, "known_errors": ["This sort of step hasn't been checked against measurements. Where 17 saddles from the same search were set against experiments, mostly for small molecules on silicon and metals, r²SCAN+rVV10's energy from the gas was off by 0.38 eV on average (70% of their mean size), and too low in 16. These checks, and any counts of repeated searches, are from calculations in our DFT code, another code. The quickest 26 of 28 steps that were searched afresh in both codes had the same sort of outcome, though in one a search found only a part of the path. Their r²SCAN+rVV10 barriers and other energies differed by a mean 0.018 eV (under 2%), and by at most 0.05 eV but for two reaction energies (0.13 and 0.28 eV), whose searches probably found different products. The other 2 weren't compared.", "In a random 44 steps with a whole barrier, a harder search from another seed moved that by a mean 0.04 eV (3%), and lowered no highest saddle by over 0.05 eV, but in two it found only a barrier 0.3 or 0.5 eV (5 or 48%) higher. Of eight with a partial or stray path, it lowered one by 1.05 eV (75% of those barriers' mean). Of 11 with no barrier, it gave a saddle in one. ", "Energies are electronic ones, extrapolated to no smearing, with no zero-point, thermal or entropy terms and no spin–orbit coupling. They hold for this slab and coverage, and the slab's size wasn't varied for this case.", "A surface that earlier steps prepared may not be in its lowest form. "], "reacting_bonds": {"mechanism_searched": "The molecule's Br goes to Y. Its H is drawn towards O, but may end elsewhere.", "site_and_mechanism": "over two bonded atoms", "bonds_to_form": ["Y103–Br123"], "bonds_to_break": ["Br123–H124"], "pairs_that_the_search_drew_together": ["O115–H124"], "bonds_free_to_break_or_stay": ["Y103–O115"]}, "outcome": "No barrier was found along this path. DFT followed it downhill to the reacted state. It starts 0.22 eV below the reactants apart, with the gas's nearest atom 2.8 Å from one of the surface's.", "values": [{"quantity": "barrier from the path's start to its end", "definition": "No saddle was found, in r²SCAN+rVV10. The other methods didn't test that.", "eV": {"r²SCAN+rVV10": 0.0}}, {"quantity": "reaction energy", "definition": "The energy of the path's end less that of the reactants apart. It's negative where the step releases energy. The product is the minimum in which this path ends, and may not be the lowest.", "eV": {"r²SCAN+rVV10": -1.7, "HSE06-D3(BJ)": -1.85, "rev-vdW-DF2": -1.49, "RPBE": -1.01}, "agreement": "The slab's 3 methods with dispersion agree on the sign, and span 0.36 eV, or 21% of r²SCAN+rVV10's value. RPBE, without dispersion, has the same sign as r²SCAN+rVV10.", "zero_point_term_to_add_eV": {"r²SCAN+rVV10": 0.15}}], "states": {"about": "All of these are r²SCAN+rVV10's, unless a key names another method. An atom's number is its place in the cell, and a bonded neighbour is any atom within about 1.3 times the sum of the covalent radii, which at a saddle can be a mere contact. Energies count from the surface before the step, with any arriving gas far away. Stiff vibrations are the harmonic ones above 1300 cm⁻¹, of the atoms around the reacting bonds alone. A slab's gap and edges are those of the whole thin slab at its k-points, surface states and underside included, so they aren't the material's own. Where a molecule has no bound empty level, its LUMO is a state of its box. The dipole is the whole cell's, and is positive where its positive end is on top. Bader's charges are from VASP's smooth valence density, in basins that critic2 found, and in tests lay up to 0.23 e from those of our DFT code (about 6% of Si's, and 10% of H's). ", "in_order": [{"state": "the surface before the step", "is": "a minimum", "lengths_Å": {"Y103–O115": 2.21}, "stiff_vibrations_per_cm": [3811], "bonded_neighbours_Å": {"Y103": "O88 2.19, O115 2.21, O83 2.23, O85 2.25, O118 2.42, Br121 3.02", "O115": "Y106 2.18, Y103 2.21, Y98 2.23"}, "bader_charges_e": {"Y103": 2.2, "O115": -1.45}, "gap_eV": {"r²SCAN+rVV10": 3.52, "HSE06-D3(BJ)": 4.38}, "band_edges_from_the_vacuum_eV": {"r²SCAN+rVV10": {"highest_filled": -5.81, "lowest_empty": -2.29}, "HSE06-D3(BJ)": {"highest_filled": -6.49, "lowest_empty": -2.11}}, "dipole_e_Å": -0.13}, {"state": "the arriving gas", "is": "a molecule of HBr", "lengths_Å": {"Br123–H124": 1.42}, "stiff_vibrations_per_cm": [2650], "bonded_neighbours_Å": {"Br123": "H124 1.42", "H124": "Br123 1.42"}, "bader_charges_e": {"Br123": -0.13, "H124": 0.13}, "homo_lumo_gap_eV": {"r²SCAN+rVV10": 6.77, "HSE06-D3(BJ)": 7.31}}, {"state": "the path's start", "is": "no minimum, but the point from which DFT's free relaxation began, as the potential's search placed it", "energy_eV": -0.22, "lengths_Å": {"Y103–Br123": 4.66, "Br123–H124": 1.43, "O115–H124": 2.78, "Y103–O115": 2.22}}, {"state": "the path's end", "is": "a minimum", "energy_eV": -1.7, "lengths_Å": {"Y103–Br123": 2.97, "Br123–H124": 2.22, "O115–H124": 0.98, "Y103–O115": 2.45}, "stiff_vibrations_per_cm": [3367, 3631], "bonded_neighbours_Å": {"Y103": "O88 2.23, O85 2.23, O83 2.26, O118 2.42, O115 2.45, Br123 2.97, Br121 3.12", "O115": "H124 0.98, Y106 2.26, Y98 2.34, Y103 2.45", "Br123": "Y103 2.97", "H124": "O115 0.98"}, "bader_charges_e": {"Y103": 2.2, "O115": -1.46, "Br123": -0.76, "H124": 0.66, "sum over the atoms from the gas": -0.1}, "gap_eV": {"r²SCAN+rVV10": 3.16, "HSE06-D3(BJ)": 3.83}, "dipole_e_Å": -0.8}]}, "structures": {"about": "Positions in Å of the reacting groups and the atoms that hold them, with the vacuum along +z. The minima and saddles are r²SCAN+rVV10's. The slab is periodic in its plane, so two bonded atoms may be printed a cell apart.", "the path's start": "O83 13.15 0.88 12.05; O85 11.21 -1.81 12.24; O88 9.51 0.80 12.33; Y98 13.31 3.10 13.03; Y103 11.40 0.19 13.25; Y106 9.35 3.01 13.23; O115 11.35 2.33 13.83; O118 13.20 -1.06 14.26; Br121 9.47 -1.16 15.12; Br123 11.69 1.15 17.80; H124 11.51 1.84 16.57", "the path's end": "O83 13.09 0.92 12.11; O85 11.20 -1.78 12.27; O88 9.55 0.85 12.42; Y98 13.42 3.14 12.97; Y103 11.41 0.13 13.39; Y106 9.21 3.05 13.19; O115 11.32 2.54 13.81; O118 13.28 -1.18 14.19; Br121 9.29 -1.38 15.11; Br123 12.00 0.85 16.21; H124 11.49 2.47 14.77"}, "run_times": ["search for the lowest product with the learned potential PET-MAD and D3(BJ), 2 runs (122 to 124 atoms): 283 to 398 s each on 16 vCPUs (AMD EPYC, Intel Xeon).", "r²SCAN+rVV10 relaxation in VASP, with the learned potential PET-MAD choosing the steps (120 atoms): 1,203 s on 16 vCPUs (AMD EPYC).", "r²SCAN+rVV10 single point in VASP, after a rough start in RPBE, 7 runs (120 to 124 atoms): 401 to 1,162 s each on 32 vCPUs (AMD EPYC, Intel Xeon).", "r²SCAN+rVV10 relaxation of a molecule in VASP, with the learned potential PET-MAD choosing the steps (2 atoms): 61 s on 8 vCPUs (AMD EPYC).", "r²SCAN+rVV10 single point of a molecule in VASP, after a rough start in RPBE (2 atoms): 95 s on 8 vCPUs (AMD EPYC).", "r²SCAN+rVV10 relaxation in VASP, with the learned potential PET-MAD choosing the steps, 4 runs (122 atoms): 966 to 1,292 s each on 32 vCPUs (AMD EPYC).", "relaxations with the learned potential PET-MAD and D3(BJ) (122 atoms): 200 s on 8 vCPUs (AMD EPYC).", "search for the step's paths with the learned potential PET-MAD and D3(BJ) (124 atoms): 882 s on 16 vCPUs (AMD EPYC).", "starts for a second search with the learned potential PET-MAD and D3(BJ) (124 atoms): 343 s on 8 vCPUs (AMD EPYC).", "searches for saddles and their ends with a learned potential, and not DFT (124 atoms): 15 s on one shared H100.", "r²SCAN+rVV10 search for saddles and their ends in VASP, with the learned potential PET-MAD choosing the steps (124 atoms): 2,047 s on 32 vCPUs (AMD EPYC).", "rev-vdW-DF2 single point of a molecule in VASP, after a rough start in RPBE (2 atoms): 32 s on 8 vCPUs (AMD EPYC).", "RPBE single point of a molecule in VASP, after a rough start in RPBE (2 atoms): 15 s on 8 vCPUs (AMD EPYC).", "HSE06-D3(BJ) single point of a molecule in VASP, after a rough start in RPBE (2 atoms): 23 s on 8 vCPUs (AMD EPYC).", "rev-vdW-DF2 single point in VASP, after a rough start in RPBE, 2 runs (122 to 124 atoms): 536 to 618 s each on 16 vCPUs (AMD EPYC).", "RPBE single point in VASP, after a rough start in RPBE, 2 runs (122 to 124 atoms): 433 to 488 s each on 16 vCPUs (AMD EPYC).", "HSE06-D3(BJ) single point in VASP, after a rough start in RPBE, 2 runs (122 to 124 atoms): 2,024 to 2,896 s each on 32 vCPUs (AMD EPYC).", "r²SCAN+rVV10 force constants by finite differences in VASP, 2 runs (122 to 124 atoms): 15,196 to 15,684 s each on 32 vCPUs (AMD EPYC, Intel Xeon).", "r²SCAN+rVV10 force constants by finite differences in VASP (2 atoms): 238 s on 8 vCPUs (AMD EPYC)."]}